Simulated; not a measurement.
{"formula": "LaNI", "space_group": "C2/m", "property": "effective masses", "method": {"name": "r²SCAN+rVV10 without spin–orbit coupling or phonons, as the bare bands' conductivity masses, averaged over each edge's carriers at 300 K", "program": "The DFT code and BoltzTraP2 26.3.1", "known_error": "In our tests against HSE06 with spin–orbit coupling, r²SCAN's mean masses were 8% off for the electrons of 12 semiconductors and 13% off for the holes of nine, which were mostly too light."}, "notes": ["The layers lie in the ab plane.", "A carrier's mass is the harmonic mean over directions.", "The distance to the next band is the least at one k-point, among the states within 0.1 eV of the edge.", "Coordinates of k are in the reciprocal axes of the conventional cell."], "caution": "The crystal's structure or ground state is in some doubt; see the notes after the results.", "values": {"electron_mass_mₑ": 1.6, "electron_masses_by_direction_mₑ": {"along b": 0.71, "at 4° from a": 2.5, "at 4° from the normal to the ab plane": 9.2}, "electron_mass_within_layers_mₑ": 1.1, "electron_density_of_states_mass_mₑ": 2.1, "effective_density_of_conduction_states_at_300_K_per_cm3": 7.9e+19, "conduction_bottom_at": "zone-boundary point k = (1, 0, 0)", "distance_to_the_next_conduction_band_eV": 1.29, "hole_mass_mₑ": 0.88, "hole_masses_by_direction_mₑ": {"along a": 0.35, "along b": 2.2, "normal to the ab plane": 14}, "hole_mass_within_layers_mₑ": 0.6, "hole_density_of_states_mass_mₑ": 5.0, "effective_density_of_valence_states_at_300_K_per_cm3": 2.8e+20, "valence_top_at": "near k = (0.57, 0.38, −0.13)", "distance_to_the_next_valence_band_eV": 1.29}, "structure": {"cell": {"a": 7.643, "b": 3.951, "c": 10.77, "beta": 102.38}, "sites": [["La", "4i", 0.0991, 0, 0.374], ["N", "4i", 0.4077, 0, 0.4743], ["I", "4i", 0.2919, 0, 0.8376]], "relaxed_in": "r²SCAN+rVV10", "starting_structure": "a calculated one from the Alexandria database"}, "ground_state": {"method": "r²SCAN+rVV10", "program": "dft", "energy_above_hull_meV_per_atom": 36, "magnetic_order": "none"}, "notes_on_the_results": {"notes": ["The remaining notes are on the crystal's structure and ground state.", "At its size, the gap in r²SCAN+rVV10 is typically 20 to 40% too narrow, by our tests, and can be under half the real one."]}, "run_times": {"this_property": ["r²SCAN+rVV10 single point with band energies, 2 runs (6 atoms, 144 k-points): 16 s (bands at 1 k-point) and 26 s (bands at 102 k-points) on 4 vCPUs (Intel Xeon).", "r²SCAN+rVV10 single point with band energies, 4 runs (6 atoms, 144 k-points): from 6 s (bands at 320 k-points) to 14 s (bands at 251 k-points) on 16 vCPUs, summing to 42 s.", "BoltzTraP2, band interpolation and Boltzmann transport (6 atoms, 2 bands, 600 irreducible k-points): 8 s on 4 vCPUs (AMD EPYC).", "Together these used 15 vCPU-minutes."]}}